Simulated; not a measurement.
{"formula": "AgGaSe2", "space_group": "I-42d", "property": "electric field gradients and quadrupole couplings", "method": {"name": "r²SCAN+rVV10", "program": "dft", "known_error": "In our tests on 74 crystals, 83 quadrupole couplings of various elements lay typically 10% from the measured ones, and within 25% four times in five, though small ones can be far off."}, "notes": ["The gradients are for atoms at rest. Vzz is the tensor's principal value of largest size. A coupling is the size of eQVzz/h, for the isotope's tabulated quadrupole moment Q (Stone, IAEA, INDC(NDS)-0833, 2021).", "The remaining notes are on the crystal's structure and ground state.", "r²SCAN+rVV10 puts Cu's and Ag's filled d levels too high, so such a compound's gap is typically 0.6 to 1.1 eV too narrow, and can close."], "structure": {"cell": {"a": 5.989, "c": 10.916}, "sites": [["Ag", "4a", 0, 0, 0], ["Ga", "4b", 0, 0, 0.5], ["Se", "8d", 0.2813, 0.25, 0.125]], "relaxed_in": "r²SCAN+rVV10", "starting_structure": "a calculated one from the Open Quantum Materials Database"}, "values": {"sites": {"Ag": {"Vzz_1e21_V_per_m2": 4.71, "asymmetry": 0.0}, "Ga": {"Vzz_1e21_V_per_m2": 0.047, "asymmetry": 0.01, "Vzz_axis": "along c", "isotope": "69Ga", "quadrupole_coupling_size_MHz": 0.195, "highest_NQR_line_MHz": 0.097}, "Se": {"Vzz_1e21_V_per_m2": -18.3, "asymmetry": 0.79}}}, "ground_state": {"method": "r²SCAN+rVV10", "program": "dft", "energy_above_hull_meV_per_atom": 0, "magnetic_order": "none"}, "notes_on_the_results": {"notes": ["Among the atoms of Ga, Vzz lies along 2 different directions.", "By Löwdin's projections, Ga's p orbital along the axis of Vzz holds 0.57 electrons, and the two across it 0.57 each on average. These counts move charge from anions to cations, so they compare only between sites with like neighbours, and to about 0.03 electron. In our tests an imbalance of under 0.2 electron followed the gradient poorly.", "The remaining notes are on the crystal's structure and ground state.", "The crystal's relaxation began in space group Cc with 8 atoms in the primitive cell, and ended within 0.03 Å of the higher symmetry of space group I-42d.", "An estimate puts this formula's other structure higher. It rests on a stored DFT result in the DFT code's r²SCAN+rVV10."]}, "run_times": {"this_property": ["r²SCAN+rVV10 single point with electric field gradients (8 atoms, 200 k-points): 30 s on 4 vCPUs (AMD EPYC).", "r²SCAN+rVV10 single point (8 atoms, 200 k-points): 37 s on 4 vCPUs (AMD EPYC).", "Together these used 4.5 vCPU-minutes."]}}